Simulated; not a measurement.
{"formula": "Rh5Pt6Cu", "space_group": "Immm", "property": "electric field gradients and quadrupole couplings", "method": {"name": "r²SCAN", "program": "dft", "known_error": "These runs use the DFT code's usual PAW data, as the ground state did."}, "notes": ["The gradients are for atoms at rest. Vzz is the tensor's principal value of largest size. A coupling is the size of eQVzz/h, for the isotope's tabulated quadrupole moment Q (Stone, IAEA, INDC(NDS)-0833, 2021). A site's number counts its element's sites in the structure's order.", "Spin–orbit coupling is left out, which can move the gradients at and beside Pt. In our tests it moved some heavy elements' by next to nothing, and Bi's in Bi₂Se₃ by over half.", "The gradients are those of the magnetic state, whose order, uneven filling of the orbitals or slight distortion can give a site a gradient or an asymmetry that the structure's symmetry forbids. Where it makes a site's atoms differ, the largest is given. An NQR line leaves out the hyperfine field of that order, which would split it.", "The remaining notes are on the crystal's structure and ground state.", "The magnetic orders were compared without spin–orbit coupling, which is strong on Rh, and can change which is lowest.", "r²SCAN can give a metal moments that are too large, or that the real one lacks, and can choose the wrong order."], "caution": "Some of these results are doubtful; see the notes after them.", "values": {"sites": {"Rh1": {"Vzz_1e21_V_per_m2": -1.54, "asymmetry": 0.32}, "Rh2": {"Vzz_1e21_V_per_m2": 0.37, "asymmetry": 0.92}, "Rh3": {"Vzz_1e21_V_per_m2": -0.91, "asymmetry": 0.78}, "Pt1": {"Vzz_1e21_V_per_m2": -1.07, "asymmetry": 0.93, "Vzz_axis": "along c"}, "Pt2": {"Vzz_1e21_V_per_m2": 1.44, "asymmetry": 0.22, "Vzz_axis": "at 67° to its shortest bond (to Cu)"}, "Cu": {"Vzz_1e21_V_per_m2": 0.33, "asymmetry": 0.98, "isotope": "63Cu", "quadrupole_coupling_size_MHz": 1.76, "highest_NQR_line_MHz": 1.01}}}, "structure": {"cell": {"a": 3.861, "b": 7.744, "c": 11.566}, "sites": [["Rh", "2a", 0, 0, 0], ["Rh", "4i", 0, 0, 0.3328], ["Rh", "4j", 0.5, 0, 0.166], ["Pt", "4h", 0, 0.2462, 0.5], ["Pt", "8l", 0, 0.2524, 0.1657], ["Cu", "2d", 0.5, 0, 0.5]], "relaxed_in": "r²SCAN", "starting_structure": "a calculated one from the Alexandria database"}, "ground_state": {"method": "r²SCAN", "program": "dft", "energy_above_hull_meV_per_atom": 23, "magnetic_order": "ferromagnetic"}, "notes_on_the_results": {"notes": ["At Pt1, a coarser mesh of k-points changes the gradient by 16%.", "At Pt2, a coarser mesh of k-points changes the gradient by 13%.", "By Löwdin's projections in the DFT code, Pt1's d orbitals hold 8.90 electrons, and dxy + dx²−y² − (dxz + dyz)/2 − dz² is +0.07, with z along the axis of Vzz; Pt2's d orbitals hold 8.89 electrons, and dxy + dx²−y² − (dxz + dyz)/2 − dz² is +0.01, with z along the axis of Vzz. These counts move charge from anions to cations, so they compare only between sites with like neighbours, and to about 0.03 electron. A positive imbalance makes Vzz more positive, but uneven p orbitals, which aren't counted, often outweigh it.", "The gradient at Pt1 and Pt2 is what is left of large parts that cancel.", "At Rh1, Rh2, Rh3 and Cu, a coarser mesh of k-points may change the gradient by up to a quarter, or by 0.04 × 10²¹ V/m² where it is small.", "We haven't compared a gradient at Pt1 and Pt2 with measurement, so the known error doesn't cover it.", "Where the asymmetry is near 1, Vzz's sign and axis say little."]}, "run_times": {"this_property": ["r²SCAN single point with electric field gradients (12 atoms, 1,080 k-points, spin-polarised): 2.5 min on 16 vCPUs (Intel Xeon).", "r²SCAN single point with electric field gradients on a coarser k-mesh as a check (12 atoms, 540 k-points, spin-polarised): 98 s on 16 vCPUs (Intel Xeon).", "r²SCAN single point (12 atoms, 640 k-points, spin-polarised): 60 s on 16 vCPUs (AMD EPYC).", "Together these used 82 vCPU-minutes."]}}